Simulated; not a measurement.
{"formula": "La4ScAg3", "space_group": "Pmmm", "property": "orbital make-up of the electronic states", "method": {"name": "r²SCAN, with Löwdin's projections of the states", "program": "our DFT code", "known_error": "In our tests on 61 crystals, our DFT code and VASP agreed within 0.05 eV on a centre and 1 point on a share nine times in ten, but another choice of orbitals often changes a share by 10 to 60% of itself, and typically moves a centre by 0.1 eV, or by 0.3 for an early metal's d and 0.7 for a metal's p."}, "notes": ["Our DFT code projects the states on free atoms' orbitals, made orthogonal by Löwdin's method, and our own script averages over energy, so counts and shares are approximate.", "A shell's centre is the mean energy of the middle 80% of its filled states, over all its element's atoms, and its marks are the means around their 10% and 90% points. Its count includes its share of the bonds, so a formally empty shell has one too.", "Energies are from the Fermi level, and states are counted down to −12 eV, or −17 for La 5d and Sc 3d. A shell may have gaps between its marks, so its centre is a mean and needn't be a level. Weight in a distant band can pull a mark far out, and the centre too.", "Densities of states are of both spins, and are converged to about 5%, except beside narrow peaks and in dips. Those at the Fermi level are averaged over about 0.1 eV, so beside a steep edge they take in its tail.", "The rest of the states lies in shells that aren't named, such as most elements' outer s, or in no orbital, as between the atoms. Most metals' empty p shells aren't projected on, so their neighbours' counts and shares take in part of that weight.", "The d shells of La and Sc are wide enough to take in part of the neighbours' states, so their weight in the filled states and at the Fermi level can be too high.", "The f shell of La is empty in the free atom, so its count is mixed in from other states, and its weight in the filled states and at the Fermi level depends much on the projection."], "caution": "The crystal's structure or ground state is in some doubt; see the notes after the results.", "values": {"filled_shells": {"La 5d": {"electrons_per_atom": 2.4, "centre_eV": -1.42, "lower_mark_eV": -4.1, "upper_mark_eV": -0.2}, "La 4f": {"electrons_per_atom": 0.1, "centre_eV": -1.26, "lower_mark_eV": -4.8, "upper_mark_eV": -0.1}, "Sc 3d": {"electrons_per_atom": 1.6, "centre_eV": -0.82, "lower_mark_eV": -2.1, "upper_mark_eV": -0.2}, "Ag 4d": {"electrons_per_atom": 9.7, "centre_eV": -4.99, "lower_mark_eV": -5.3, "upper_mark_eV": -4.7}}, "states_at_the_fermi_level_per_eV_per_atom": 0.95, "mean_states_per_eV_per_atom_in_ranges_from_the_fermi_level": {"−1.5 to 0 eV": 0.81, "−0.3 to 0 eV": 0.83, "0 to 0.3 eV": 1.25, "0 to 1.5 eV": 1.49}, "shares_at_the_fermi_level_percent": {"La 5d": 62, "Sc 3d": 15, "La 4f": 6, "Ag 4d": 3, "the rest": 14}, "states_at_the_fermi_level_per_eV_per_atom_of_its_element": {"La 5d": 1.18, "La 4f": 0.12, "Sc 3d": 1.14, "Ag 4d": 0.077}}, "structure": {"cell": {"a": 3.712, "b": 5.507, "c": 11.132}, "sites": [["La", "1a", 0, 0, 0], ["La", "1c", 0, 0, 0.5], ["La", "2r", 0, 0.5, 0.2612], ["Sc", "1f", 0.5, 0.5, 0], ["Ag", "1h", 0.5, 0.5, 0.5], ["Ag", "2s", 0.5, 0, 0.236]], "relaxed_in": "r²SCAN", "starting_structure": "a calculated one from the Alexandria database"}, "ground_state": {"method": "r²SCAN", "program": "our DFT code", "energy_above_hull_meV_per_atom": 56, "magnetic_order": "ferromagnetic"}, "notes_on_the_results": {"notes": ["Within 1.5 eV of the Fermi level the density of states, per eV and atom and averaged over about 0.1 eV, is highest (3.05) at the upper end of that range. Within 1.5 eV of the Fermi level it is lowest (0.21) at the lower end of that range.", "The remaining notes are on the crystal's structure and ground state.", "DFT often gives a metal weak moments that the real one lacks, so this one's may not be real."]}, "run_times": {"this_property": ["Our DFT code, r²SCAN single point with density of states, 2 runs (8 atoms, 1,296-point k-mesh for the density of states, spin-polarised): 81 s (280 k-points) and 2.2 min (750 k-points) on 16 vCPUs (AMD EPYC)."]}}